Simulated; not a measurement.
{"fragment": "SiH2F2", "formula": "SiH2F2", "face": "Mo(110)", "about": "Part of a network of reactions for the thermal atomic layer deposition of Mo on itself. The slab was cut from the crystal at rev-vdW-DF2's lattice (a = 3.149 Å), and is 6.7 Å thick, with its lowest 50% of atoms held. In rev-vdW-DF2's tests of this slab with Cl, CO and an adatom, a finer k-mesh than the energies' moved an energy of adsorption by up to 0.03 eV (1.5%), a wider cell (where the site was the same) by 0.02 eV (0.8%), and more held layers by 0.02 eV (0.9%), where the percentages are of those energies' mean size. ", "method": "Plane-wave PAW DFT. rev-vdW-DF2 made the structures and vibrations, from starts that learned potentials proposed, and r²SCAN+rVV10, optB88-vdW and RPBE are single points on those structures. optB88-vdW is close kin to rev-vdW-DF2, so their agreement shows little, and RPBE has no dispersion, so it binds large fragments too weakly. A star marks what is adsorbed. Each fragment is alone in its cell on a clean face, where a film that grows is crowded and rough. Energies are electronic, with no zero-point energy unless they say so. The slab is Mo64, with its lowest 32 atoms held, in a cell of 1.12 nm² by 22.5 Å, with a dipole correction. Its k-mesh is 2×2 shifted for structures and 3×3 for energies, which are extrapolated from a Gaussian smearing of 0.2 eV. Each energy had a search for lower electronic states. rev-vdW-DF2's also tested for a magnet, and the other methods have spin only where it found one. Free molecules and solids were relaxed in rev-vdW-DF2 too, in cells and meshes of their own, and each method has one cutoff for them and the slab. Atoms count as bonded within 1.22 times the sum of their covalent radii plus 0.1 Å, and hollows of different stacking aren't told apart. Wavenumbers are with the slab held still, so by the reduced mass the stretch of a bond to one of its atoms is too low, by up to about half where that atom is much the lighter.", "search": "The learned potential PET-MAD relaxed 48 starts, which were made by bringing the free molecule down onto the face, and as that could put its centre on the slab, 48 more that were docked. It then tried 32 changes to the lowest. Another learned potential relaxed 96 more starts. DFT relaxed 5 of the proposed structures.", "known_errors": ["Against 9 binding energies of H, O and small molecules on Ru, Rh and Ir, derived from measurements, the mean absolute error was 0.33 eV (29% of the mean size) in rev-vdW-DF2, 0.49 (43%) in r²SCAN+rVV10, 0.33 (29%) in optB88-vdW and 0.29 (25%) in RPBE. In rev-vdW-DF2, all of them were too strong. RPBE's error is mostly that of NH₃ and two alkanes, which it binds too weakly or not at all. In rev-vdW-DF2, 7 differences between them of over 0.2 eV (0.61 on average) were 25% off, and 100% had the right sign. So rev-vdW-DF2 missed our pass mark (0.2 eV and 25%, with differences under 50% off and 85% right in sign). Trends between faces are barely tested. No measured case had a halogen, a precursor or a large ligand, or was on Mo or a compound.", "A random 75 early fragments were searched again, about three times as hard and from another seed. In rev-vdW-DF2 that found a state over 0.1 eV lower (3% of a mean formation energy) in 6 of them, by at most 0.8 eV. The larger ones among them had had about 50 to 65 starts on PET-MAD, where later ones have 112."], "first_starts_that_became_something_else_on_PET-MAD": {"SiHF2* + H*": 32}, "adsorption_energy_eV": {"reaction": "SiH2F2(g) → SiH2F2*", "rev-vdW-DF2": -2.09, "r²SCAN+rVV10": -2.43, "optB88-vdW": -1.97, "RPBE": -1.43, "range": "1.00 eV, 51% of their mean size (0.46 eV without RPBE)", "signs": "agree"}, "formation_energy_eV": {"reaction": "2 HF(g) + SiH4(g) → SiH2F2* + 2 H2(g)", "rev-vdW-DF2": -4.56, "r²SCAN+rVV10": -5.04, "optB88-vdW": -4.56, "RPBE": -3.65, "range": "1.39 eV, 31% of their mean size (0.48 eV without RPBE)", "signs": "agree"}, "desorption": {"about": "Whole, by detailed balance with an ideal gas, assuming that every collision sticks with no barrier, on 15 sites a nm². It may react sooner. The adsorbate's atoms vibrate harmonically on a rigid slab, with imaginary modes and those under 50 cm⁻¹ raised to that, which understates the entropy of what is loosely bound.", "°C": [200, 300, 400], "rev-vdW-DF2_zero_point_change_on_adsorbing_eV": -0.05, "free_energy_of_adsorption_at_10_Pa_eV": {"rev-vdW-DF2": [-0.88, -0.63, -0.37], "r²SCAN+rVV10": [-1.22, -0.97, -0.72], "optB88-vdW": [-0.76, -0.51, -0.26], "RPBE": [-0.22, 0.03, 0.29]}, "log10_rate_constant_per_s": {"rev-vdW-DF2": [-5.4, -1.6, 1.1], "r²SCAN+rVV10": [-9.1, -4.6, -1.5], "optB88-vdW": [-4.1, -0.5, 2.0], "RPBE": [1.6, 4.3, 6.1], "range": [10.7, 8.9, 7.6], "range_without_RPBE": [5.0, 4.1, 3.5]}}, "in_rev-vdW-DF2": {"bonded": "F to 1 Mo; Si to 4 Mo; H to 1 Mo (×2)", "bonds_to_the_slab_Å": {"F1–Mo(s)": [2.48], "Si2–Mo(s)": [2.52, 2.52, 2.87, 3.19], "H3–Mo(s)": [1.82], "H4–Mo(s)": [1.82]}, "own_bonds_Å": {"F1–Si2": 1.68, "Si2–H3": 1.74, "Si2–H4": 1.73, "Si2–F5": 1.61}, "bader_charge_e": -0.76, "bader_charges_e": {"F1": -0.85, "Si2": 1.96, "H3": -0.5, "H4": -0.51, "F5": -0.85}, "work_function_eV": {"clean": 4.84, "with_it": 5.19}, "d_band_centre_of_the_bonded_atoms_when_clean_eV": -0.21, "largest_move_of_a_slab_atom_Å": 0.12, "wavenumbers_cm-1": "67 99 149 170 199 304 344 438 456 657 851 1018 1041 1570 1576", "poses_and_their_eV_above_it_on_the_structures_mesh": [["F to 1 Mo; Si to 4 Mo; H to 1 Mo (×2)", 0.0], ["Si to 4 Mo; H to 1 Mo (×2)", 0.02], ["Si to 2 Mo; H to 1 Mo (×2)", 0.06]], "structure_Å": "F1 0.00 0.00 2.47; Si2 1.32 -0.93 2.00; H3 2.29 0.50 1.84; H4 0.30 -2.32 1.84; F5 1.94 -1.37 3.41; Mo(s) -0.39 0.28 0.03; Mo(s) 0.63 -2.38 0.06; Mo(s) 2.46 0.20 0.05; Mo(s) 3.37 -2.38 0.02"}, "doubts": ["Some of these results are doubtful; see the notes after them."], "notes_on_the_results": {"doubts": ["In DFT 2 of its 5 starts didn't stay whole, and the lowest of those became SiHF2* + H*, so this minimum may be a high and short-lived one, whose energy is no guide to how strongly the face binds it."]}, "run_times": ["a search for a fragment's poses with the learned potential PET-MAD (69 atoms): 386 s on 16 vCPUs (AMD EPYC).", "relaxations with a learned potential, and not DFT (69 atoms): 15 s on one shared H100.", "rev-vdW-DF2 relaxation of a slab, 6 runs (64 to 69 atoms): 29 to 101 s each on 16 vCPUs (AMD EPYC).", "rev-vdW-DF2 single point on a slab, with a search for lower electronic states, 4 runs (64 to 69 atoms): 19 to 384 s each on 16 vCPUs (AMD EPYC).", "r²SCAN+rVV10 single point on a slab, with a search for lower electronic states, 2 runs (64 to 69 atoms): 123 to 184 s each on 16 vCPUs (AMD EPYC).", "optB88-vdW single point on a slab, with a search for lower electronic states, 2 runs (64 to 69 atoms): 37 to 46 s each on 16 vCPUs (AMD EPYC).", "RPBE single point on a slab, with a search for lower electronic states, 2 runs (64 to 69 atoms): 32 to 39 s each on 16 vCPUs (AMD EPYC).", "rev-vdW-DF2 force constants of an adsorbate by finite differences in the DFT code (69 atoms): 336 s on 16 vCPUs (AMD EPYC)."]}